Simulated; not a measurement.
{"compound": "Hf(C5Me5)(BH4)3", "formula": "C10H27B3Hf", "g_per_mol": 358.2, "ligands_with_charges_guessed_from_their_bond_lengths": {"C5Me5": "Cc1c(C)c(C)[c-](C)c1C, bound by 5 C in the start", "BH4": "[BH4-], bound by 1 B and 3 H in the start"}, "crystal": "This packing is hypothetical. The start is the measured structure of Zr(C5Me5)(BH4)3 (at 150 K, Liu et al., 2008, doi:10.1039/b719863a; COD 7003812), with its Zr replaced by Hf. A real crystal of the compound, if there is one, may pack or join in another way, which would probably make it less volatile. As it's used here, it's in P-1 and is made of molecules, with 2 C10H27B3Hf in a primitive cell.", "method": "Plane-wave PAW DFT in VASP 6.6.1, at 520 eV, without spin–orbit coupling. rev-vdW-DF2 relaxed the crystal, with its cell and in its starting symmetry unless a mode at Γ proved clearly unstable, and the free molecule. r²SCAN-D4, r²SCAN+rVV10 and, in all but the dearest crystals, PBE0-D4 are single points on those structures. The compound is taken to stay this crystal and to evaporate whole: melting, other crystal forms, the loss of a ligand and decomposition weren't calculated, so a value doesn't show that it can be sublimed. Each molecule is in a cube that keeps it over 9 Å from its images, with a dipole correction. The crystal's k-mesh is 3×2×2 for its energies, in a primitive cell of 7.0×8.3×13.3 Å. PBE0's exact exchange is cut off at 7 Å in both phases. No larger or smaller molecule was tried in the vapour. Its vibrations weren't calculated, so it has no vapour pressure, and the crystal's stability is untested.", "known_errors": ["In a check against measurements, rev-vdW-DF2 met our marks for enthalpies and temperatures, but missed our mark for changes between like compounds. They're mostly halides, carbonyls, cyclopentadienyls and β-diketonates, with no amide or alkoxide. Some vibrations, single points and gases' shapes were redone after its first scores.", "On 69 measured crystals the enthalpy's mean error was 13% in rev-vdW-DF2, 13% in r²SCAN-D4, 19% in r²SCAN+rVV10 and 11% in PBE0-D4, with biases of +8%, +3%, +17% and +3%. Part of that is the measurements', as two of one compound differ by 13% on average, in the 39 that have several. In rev-vdW-DF2 the change between 92 like pairs was off by 14 kJ/mol (81% of its mean size), with the right sign in 40 of the 53 changes of 10 kJ/mol or more.", "On 29, the kelvins at which a measured pressure is reached were off by 8%, 12%, 8% and 12%, in that order of methods, and the pressures by a mean 1.0, 1.6, 1.0 and 1.7 powers of ten. For the 16 metal-organics, hypothetical packings included, log10 of the calculated pressure over the measured one averaged +1.2, +1.9, +0.1 and +2.4, and 9 M(acac)3's entropies of sublimation were 12 to 20% too high, which r²SCAN+rVV10's high enthalpies offset.", "Hypothetical packings were off by 24% in 25 enthalpies and 15% in 6 temperatures, in rev-vdW-DF2. The worst temperature, ZrBr4's, was off by -44%.", "A second DFT program, our DFT code, repeated 44 early crystals' static energies on the same structures. It differed by a mean 1.5% in r²SCAN+rVV10, but was always lower in rev-vdW-DF2: by 4 to 7% for compounds with carbon, and by up to 18% for halides.", "In small crystals, 680 eV (six tested) or finer grids (five) moved the static energies by 0.6% at most. Another 3 Å on the least vacuum and the mesh's least repeat (eleven) moved them by up to 0.3%, or 2% in SbI3. A larger cell for the vibrations moved six crystals' entropies by up to 1.6%, and their lowest optical modes by up to 7%, but in 39 whose first cell had forces of over 0.04 eV/Å it moved the entropy by up to 6%, and in 17 of those a low mode by 10 to 58%. ", "For a random 30 early molecules of over 35 atoms, a longer search of the gas's shapes, from another seed, gained at most 0.6 kJ/mol (0.3% of the static energy). "], "spin": {"net_unpaired_electrons": "0", "about": "No other spin of the crystal's own molecule was calculated."}, "sublimation": [{"change": "Hf(C5Me5)(BH4)3, crystal → Hf(C5Me5)(BH4)3, gas", "static_energy_kJ_per_mol": {"rev-vdW-DF2": 109.1, "r²SCAN-D4": 87.3, "r²SCAN+rVV10": 102.8, "PBE0-D4": 88.9, "range": "21.8 kJ/mol, 22% of their mean size"}, "enthalpy_at_298_K_kJ_per_mol_guessed_as_2RT_less": {"rev-vdW-DF2": 104.1, "r²SCAN-D4": 82.4, "r²SCAN+rVV10": 97.8, "PBE0-D4": 83.9, "range": "21.7 kJ/mol, 24% of their mean size"}}], "parts_of_the_first_static_energy_kJ_per_mol": {"parting_the_rigid_molecules_in_rev-vdW-DF2": 110.9, "their_relaxing_in_the_gas_in_rev-vdW-DF2": -1.8, "the_D4_term_of_r²SCAN-D4": 56.1, "the_D4_term_of_PBE0-D4": 91.0}, "in_rev-vdW-DF2": {"mean_bonds_Å": {"relaxed_crystal": {"Hf–C": 2.492, "Hf–B": 2.336}, "gas": {"Hf–C": 2.505, "Hf–B": 2.329}}, "crystal": {"density_g_per_cm3": 1.682, "short_contacts_between_molecules_Å": {"B···H": 2.87, "H···H": 2.17, "C···H": 2.9}, "space_group": "P-1", "hall_symbol": "-P 1", "cell_Å_and_degrees": [6.956, 8.35, 13.331, 84.204, 88.778, 66.733], "fractional_sites": "Hf 0.0871 0.8125 0.2519; C 0.6737 0.0717 0.0775; C 0.6187 0.1780 0.3011; C 0.8223 0.6543 0.0886; C 0.7360 0.8281 0.4518; C 0.8589 0.5081 0.3203; C 0.7313 0.9461 0.1711; C 0.7076 0.9944 0.2723; C 0.7947 0.7604 0.1760; C 0.7571 0.8386 0.3396; C 0.8128 0.6937 0.2802; B 0.3018 0.6062 0.1485; B 0.2530 0.7155 0.4100; B 0.1523 0.0623 0.2010; H 0.5045 0.1171 0.0612; H 0.7578 0.0106 0.0114; H 0.7059 0.1888 0.0854; H 0.4470 0.2233 0.3083; H 0.6478 0.2694 0.2437; H 0.6829 0.1884 0.3738; H 0.6760 0.6387 0.0727; H 0.9455 0.5220 0.1041; H 0.8639 0.7165 0.0196; H 0.5817 0.8275 0.4722; H 0.7509 0.9393 0.4837; H 0.8551 0.7068 0.4890; H 0.7117 0.4878 0.3286; H 0.9348 0.4754 0.3954; H 0.9598 0.4139 0.2701; H 0.3823 0.4991 0.0903; H 0.3146 0.6645 0.4953; H 0.1581 0.2011 0.1715; H 0.2075 0.5511 0.2155; H 0.4211 0.6549 0.1911; H 0.1611 0.7403 0.1049; H 0.3858 0.7294 0.3515; H 0.1019 0.8618 0.4043; H 0.1814 0.6157 0.3754; H 0.3248 0.9432 0.2200; H 0.0617 0.0142 0.1375; H 0.0439 0.0720 0.2782"}, "gas": {"Hf(C5Me5)(BH4)3": {"search": "The learned potential OrbMol-v2 relaxed 24 shaken starts, with any groups turned, and no other isomer tried. DFT relaxed the shape that it has in the crystal's start, and the potential's lowest. They ended within 0.3 kJ/mol. One ring was then turned halfway to its next atom and it was relaxed again, which gained under 0.3 kJ/mol, if anything.", "ligand_atoms_at_bonding_distance": "Hf has 3 B and 5 C and 9 H", "dipole_D": 5.21, "structure_Å": "Hf -0.150 0.011 0.723; C 2.069 -2.063 -1.150; C 2.768 1.047 -1.051; C -1.041 -2.343 -1.817; C 0.085 2.669 -1.656; C -2.263 0.574 -2.070; C 1.082 -0.939 -1.239; C 1.396 0.460 -1.194; C -0.308 -1.068 -1.538; C 0.199 1.189 -1.466; C -0.860 0.246 -1.658; B -1.766 -1.535 1.373; B -0.960 2.056 1.488; B 1.660 -0.441 2.115; H 2.454 -2.313 -2.154; H 1.617 -2.975 -0.734; H 2.930 -1.801 -0.519; H 3.237 1.169 -2.043; H 3.425 0.405 -0.448; H 2.743 2.038 -0.574; H -1.075 -2.530 -2.904; H -2.078 -2.309 -1.454; H -0.553 -3.208 -1.346; H 0.149 2.918 -2.730; H 0.889 3.212 -1.140; H -0.873 3.059 -1.282; H -2.339 0.627 -3.170; H -2.589 1.546 -1.671; H -2.979 -0.187 -1.727; H -2.595 -2.386 1.528; H -1.347 3.168 1.706; H 2.694 -0.690 2.666; H -2.134 -0.687 0.527; H -1.452 -0.921 2.390; H -0.713 -2.012 0.890; H -0.951 1.306 2.461; H 0.203 2.066 1.020; H -1.643 1.500 0.597; H 0.701 -0.249 2.859; H 1.334 -1.354 1.323; H 1.766 0.571 1.384"}}}, "run_times": ["r²SCAN single point on a molecule, to choose its spin, in VASP (41 atoms): 56 s on 16 vCPUs (Intel Xeon).", "rev-vdW-DF2 relaxation of a crystal and its cell in VASP (82 atoms): 1,685 s on 16 vCPUs (Intel Xeon).", "single points on a crystal, up to r²SCAN+rVV10, in VASP (82 atoms): 300 s on 16 vCPUs (Intel Xeon).", "single points on a crystal, up to PBE0, in VASP (82 atoms): 3,309 s on 16 vCPUs (AMD EPYC).", "rev-vdW-DF2 single point on a molecule in its crystal's shape, in VASP (41 atoms): 87 s on 16 vCPUs (AMD EPYC).", "a search of a molecule's shapes, with the learned potential OrbMol-v2 (41 atoms): 86 s on 8 vCPUs (Intel Xeon).", "rev-vdW-DF2 relaxation of a molecule in VASP, 3 runs (41 atoms): 722 to 1,351 s each on 16 vCPUs (AMD EPYC, Intel Xeon).", "single points on a molecule, up to r²SCAN+rVV10, in VASP (41 atoms): 253 s on 16 vCPUs (AMD EPYC).", "single points on a molecule, up to PBE0, in VASP (41 atoms): 248 s on 16 vCPUs (AMD EPYC)."]}